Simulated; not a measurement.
{"formula": "AgHg2GaSe4", "space_group": "I-42m", "property": "phonon spectrum", "method": {"name": "harmonic phonons by finite displacements in r²SCAN+rVV10", "program": "Our DFT code for the forces and phonopy 4.13 for the dynamical matrices, with our own scripts for the force constants, their interpolation and the sums", "known_error": "In our tests of r²SCAN, 11 of 136 crystals with a measured structure had an imaginary mode, and in 7 crystals whose lowest mode was at 20i to 73i cm⁻¹, VASP's lay within 9 cm⁻¹ of it. Those tests had phonopy's usual interpolation, and not this one, which hasn't been tested against measurement. It's least sure for the softest sound waves, which it can make too stiff or too soft, above all in layers, chains or molecules."}, "notes": ["The force constants are from frozen waves at 4 distinct wavevectors, on a superlattice that is at least 12 Å across. The softest waves were calculated again with more k-points.", "The electrons are smeared by 0.15 eV, which weakens any anomaly that comes from the Fermi surface.", "The zone's boundary is listed only where a wave doubles the cell.", "The k-points can move a metal's low modes far: in our tests a denser mesh raised one by half in one metal, and made a large imaginary one real in another.", "A negative frequency is an imaginary one.", "Wavevectors q are in the reciprocal axes of the conventional cell.", "The values leave out spin–orbit coupling.", "The remaining notes are on the crystal's structure and ground state.", "r²SCAN+rVV10 puts Cu's and Ag's filled d levels too high, so such a compound's gap is typically 0.6 to 1.1 eV too narrow, and can close."], "caution": "Some of these results are doubtful; see the notes after them.", "values": {"has_imaginary_modes": null, "highest_frequency_cm-1": 247, "optical_frequencies_at_gamma_cm-1": [12, 12, 22, 43, 43, 52, 109, 109, 116, 148, 159, 160, 160, 163, 165, 165, 189, 195, 230, 239, 239], "frequencies_at_zone_boundary_cm-1": {"q = (0, 0, 1)": [-1, 16, 16, 21, 21, 45, 45, 45, 71, 103, 120, 120, 154, 156, 156, 164, 166, 166, 171, 178, 196, 242, 242, 246], "q = (1/2, 1/2, 0)": [16, 19, 22, 28, 28, 38, 44, 46, 84, 110, 116, 118, 147, 150, 154, 155, 160, 161, 180, 185, 200, 235, 240, 244], "q = (1/2, 0, 1/2)": [21, 22, 26, 28, 32, 40, 50, 58, 82, 97, 109, 115, 145, 151, 159, 161, 167, 168, 180, 181, 196, 229, 245, 247]}, "dispersion_cm-1": {"(ζ, 0, 0)": {"ζ = 0": [0, 0, 0, 12, 12, 22, 43, 43, 52, 109, 109, 115, 148, 159, 160, 160, 163, 165, 165, 189, 195, 230, 239, 239], "ζ = 1/4*": [16, 18, 20, 22, 23, 37, 46, 49, 56, 107, 109, 118, 145, 153, 160, 162, 164, 167, 172, 187, 196, 229, 241, 242], "ζ = 1/2*": [21, 25, 27, 29, 29, 38, 49, 60, 80, 99, 109, 116, 145, 151, 159, 162, 167, 169, 178, 180, 196, 230, 245, 245], "ζ = 3/4*": [13, 23, 24, 26, 26, 43, 44, 54, 75, 106, 112, 117, 149, 153, 162, 164, 164, 169, 171, 181, 195, 237, 244, 245], "ζ = 1": [-1, 16, 16, 21, 21, 45, 45, 45, 71, 103, 120, 120, 154, 156, 156, 164, 166, 166, 171, 178, 196, 242, 242, 246]}, "(ζ, ζ, 0)": {"ζ = 0": [0, 0, 0, 12, 12, 22, 43, 43, 52, 109, 109, 115, 148, 159, 160, 160, 163, 165, 165, 189, 195, 230, 239, 239], "ζ = 1/8*": [11, 14, 15, 19, 23, 30, 42, 47, 55, 107, 110, 117, 146, 155, 160, 163, 164, 164, 169, 188, 196, 229, 240, 240], "ζ = 1/4*": [12, 23, 24, 25, 27, 39, 39, 56, 67, 102, 113, 120, 146, 155, 156, 159, 163, 164, 177, 185, 197, 229, 242, 243], "ζ = 3/8*": [15, 21, 24, 27, 31, 38, 43, 50, 80, 105, 115, 120, 149, 150, 153, 158, 161, 162, 182, 183, 199, 232, 242, 244], "ζ = 1/2": [16, 19, 22, 28, 28, 38, 44, 46, 84, 110, 116, 118, 147, 150, 154, 155, 160, 161, 180, 185, 200, 235, 240, 244]}, "(0, 0, ζ)": {"ζ = 0": [0, 0, 0, 12, 12, 22, 43, 43, 52, 109, 109, 115, 148, 159, 160, 160, 163, 165, 165, 189, 195, 230, 239, 239], "ζ = 1/4*": [8, 8, 14, 14, 20, 22, 43, 43, 51, 110, 110, 116, 149, 159, 160, 160, 164, 165, 165, 188, 195, 232, 239, 239], "ζ = 1/2*": [13, 13, 15, 18, 18, 41, 43, 43, 52, 113, 114, 114, 151, 159, 159, 161, 166, 166, 166, 185, 195, 238, 240, 240], "ζ = 3/4*": [8, 15, 15, 20, 20, 44, 44, 45, 63, 107, 118, 118, 153, 157, 157, 163, 166, 166, 169, 180, 196, 241, 241, 244], "ζ = 1": [-1, 16, 16, 21, 21, 45, 45, 45, 71, 103, 120, 120, 154, 156, 156, 164, 166, 166, 171, 178, 196, 242, 242, 246]}}, "density_of_states": {"bin_width_cm-1": 20, "percent_of_modes": [6, 18, 10, 2, 2, 12, 0, 14, 15, 9, 0, 4, 8], "percent_imaginary": "<0.1"}, "mean_frequency_cm-1": null, "zero_point_energy_meV_per_atom": null, "vibrational_entropy_J_per_K_mol_atoms": null, "isochoric_heat_capacity_J_per_K_mol_atoms": null}, "structure": {"cell": {"a": 6.063, "c": 11.613}, "sites": [["Ag", "2a", 0, 0, 0], ["Hg", "4d", 0, 0.5, 0.25], ["Ga", "2b", 0, 0, 0.5], ["Se", "8i", 0.2346, 0.2346, 0.3849]], "relaxed_in": "r²SCAN+rVV10", "starting_structure": "a calculated one, made by putting other elements into a structure from the Materials Project or the Crystallography Open Database and relaxing it with the learned potential PET-OMat"}, "ground_state": {"method": "r²SCAN+rVV10", "program": "our DFT code", "energy_above_hull_meV_per_atom": 14, "magnetic_order": "none"}, "notes_on_the_results": {"notes": ["For the interpolation, each force constant is shared among its pair's periodic images, with weights that fall as the seventh power of their distance, and the shares are then adjusted to meet Born and Huang's conditions of rotational invariance and zero stress. That leaves the modes at the superlattice's own wavevectors as they were calculated.", "It isn't settled whether any mode is imaginary. The lowest calculated mode is 1i cm⁻¹ at the zone-boundary point q = (0, 0, 1). That mode's stiffness is within the calculation's noise of zero. It has 85% of its kinetic energy on Hg and 15% on Se, and moves the atoms mostly along c. Hg moves furthest.", "The sums over the modes don't count as values, since they need every mode to be real, which is in doubt. The sums over the zone give a mean frequency of 120 cm⁻¹, a zero-point energy of 22.3 meV per atom, and at 298 K an entropy of 46.4 and a heat capacity of 24.0 J/(K·mol of atoms). The lowest gap in the spectrum runs from 85 to 97 cm⁻¹.", "It's calculated as a metal, without LO–TO splitting, so if the real crystal has a gap, the top of each band of modes may be too low.", "The dispersion's lines are in the reciprocal axes of the conventional cell, and run from Γ up to the wave that doubles the primitive cell. A point with * is interpolated, which is least sure for the lowest branches, and can make a real mode imaginary, or an imaginary one real."]}, "run_times": {"this_property": ["Our DFT code, r²SCAN+rVV10 single point (8 atoms, 8×8×8 k-mesh): 41 s on 4 vCPUs (Intel Xeon).", "Our DFT code, r²SCAN+rVV10 single point, 59 runs: from 19 s (8 atoms, 8×8×8 k-mesh) to 5.7 min (16 atoms, 512 k-points) on 16 vCPUs, summing to 1.7 h.", "phonopy, phonon spectrum and thermal properties from given force constants (8 atoms): 2 s on 4 vCPUs (AMD EPYC).", "phonopy, phonon spectrum and thermal properties from given force constants (8 atoms): 1 s on 1 vCPU (Intel Xeon).", "phonopy, phonon density of states from given force constants (8 atoms): 1 s on 1 vCPU (Intel Xeon).", "phonopy, phonon dispersion from given force constants (8 atoms): 1 s on 1 vCPU (Intel Xeon).", "Together these used 28 vCPU-hours."]}}